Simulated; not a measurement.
{"formula": "BiFeO4", "space_group": "I4_1md", "property": "magnetic ordering temperature, exchange couplings and magnons", "method": {"name": "r²SCAN linear response, with a classical Monte Carlo", "program": "The DFT code and UppASD 6.0.2", "known_error": "On insulators it came within a fifth of the measured ordering temperature for 10 of 16 in our first test, but within a quarter for only 3 of 11 in a second, where it gave 0.5 to 5 times the measured one."}, "notes": ["The spins are turned slightly, with all the electrons free to relax, and the energy is mapped on E = −Σ J e·e over pairs of unit vectors, so a positive J favours parallel spins.", "The response is on a k-mesh of 729 points, with 132 empty bands and a smearing of 0.1 eV.", "The response leaves out the U with which the crystal was relaxed.", "The Curie–Weiss temperature is much rougher than an ordering temperature, and can have the wrong sign where couplings compete.", "The values leave out spin–orbit coupling.", "The remaining notes are on the crystal's structure and ground state.", "The ground state's two gaps alone don't show whether spin–orbit coupling has inverted the bands.", "In our tests on oxides, the gap in r²SCAN with a U missed measured ones by 0.5 eV on average, and was about as often too wide as too narrow.", "r²SCAN+U can choose the wrong magnetic order, or give one to a crystal that really has none."], "caution": "Some of these results are doubtful; see the notes after them.", "values": {"neel_temperature_K": null}, "structure": {"cell": {"a": 6.758, "c": 6.381}, "sites": [["Bi", "4a", 0, 0, 0], ["Fe", "4a", 0, 0, 0.4835], ["O", "8b", 0, 0.3015, 0.5004], ["O", "8b", 0, 0.3111, 0.9858]], "relaxed_in": "r²SCAN+U (U = 2.5 eV on Fe)", "starting_structure": "a calculated one from the Open Quantum Materials Database"}, "ground_state": {"method": "r²SCAN+U", "program": "dft", "energy_above_hull_meV_per_atom": 43, "magnetic_order": "antiferromagnetic"}, "notes_on_the_results": {"notes": ["Since this calculation closes the gap, none of the figures below is given as a value.", "In this calculation it is a metal, although the ground state has a gap, so what follows are a metal's couplings and may be far from the insulator's. Its spins are Fe 4.80 μB, with what they induce around them.", "The chief couplings in meV, each with the first atom's number of such neighbours and how their spins lie: Fe–Fe −31.6 (4 at 3.74 Å, opposed), −1.4 (8 at 5.75 Å, parallel), −2.9 (4 at 5.86 Å, opposed), −5.1 (2 at 6.76 Å, parallel), −0.7 (2 at 6.76 Å, parallel).", "All of one atom's couplings add up to: Fe +114 meV. In such a sum each counts as positive where it favours this order. The model fades them out between 7 and 14 Å, and each sum is of the faded ones, though the chief couplings are given whole. In the model, parallel spins lie 137 meV per spin above this order, with the structure held.", "In the model this order is stable against every small turn, so no spiral, canting or other order lies lower.", "In a classical Monte Carlo (UppASD) it orders at 257 K, against 440 K in mean field. The Curie–Weiss temperature is −620 K.", "Magnons, by UppASD's linear spin-wave theory without anisotropy: their band is 48 meV wide, and long waves travel at 15 km/s. The higher magnons would be broadened by the electrons' spin flips."]}, "run_times": {"this_property": ["r²SCAN single point (12 atoms, 5×5×5 k-mesh, spin-polarised, light settings): 22 s on 4 vCPUs (AMD EPYC).", "r²SCAN single point with exchange couplings (12 atoms, 9×9×9 k-mesh, spin-polarised): 21 min on 16 vCPUs (Intel Xeon).", "UppASD, classical Heisenberg Monte Carlo temperature scan with the model's ground state and spin waves (2 spins and 140 couplings per cell, supercells of some thousands of spins): 24 s on 16 vCPUs (AMD EPYC).", "Together these used 5.8 vCPU-hours."]}}